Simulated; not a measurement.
{"formula": "ZrRhGe2", "space_group": "Pbam", "property": "plasma frequency and Fermi velocity", "method": {"name": "r²SCAN", "program": "The DFT code and BoltzTraP2 26.3.1", "known_error": "In our tests on 28 metals, its plasma frequencies missed the measured ones by 13% in the median and were mostly too high, most of all in the magnets Fe and FeSn, at 1.7 and 2.6 times the measured."}, "notes": ["BoltzTraP2 interpolated the bands from 2268 irreducible k-points. The sums over the Fermi surface are at 300 K, without spin–orbit coupling. The plasma frequency is Drude's, unscreened. All electrons are taken to have one mean free path λ, which isn't calculated. Correlations that make electrons heavier are left out."], "values": {"plasma_frequency_eV": 2.02, "rms_fermi_velocity_1e5_m_per_s": 2.07, "resistivity_times_mean_free_path_1e-16_ohm_m2": 27.0, "lowest_plasma_frequency_eV": 1.61, "highest_plasma_frequency_eV": 2.29, "resistivity_times_mean_free_path_along_best_axis_1e-16_ohm_m2": 23.2, "resistivity_times_mean_free_path_along_worst_axis_1e-16_ohm_m2": 39.7}, "structure": {"cell": {"a": 9.361, "b": 10.536, "c": 8.011}, "sites": [["Zr", "4g", 0.1632, 0.1818, 0], ["Zr", "8i", 0.1708, 0.4522, 0.2456], ["Rh", "4e", 0, 0, 0.2486], ["Rh", "8i", 0.0963, 0.7461, 0.2527], ["Ge", "4g", 0.0409, 0.6144, 0], ["Ge", "4g", 0.1319, 0.8984, 0], ["Ge", "4h", 0.0432, 0.6121, 0.5], ["Ge", "4h", 0.1348, 0.9041, 0.5], ["Ge", "8i", 0.1565, 0.1824, 0.3484]], "relaxed_in": "r²SCAN", "starting_structure": "a measured one from the Crystallography Open Database"}, "ground_state": {"method": "r²SCAN", "program": "dft", "energy_above_hull_meV_per_atom": 8, "magnetic_order": "none"}, "notes_on_the_results": {"notes": ["The plasma frequency is 2.29 eV along c, 2.11 along a and 1.61 along b, with a root mean square of 2.02. On their own k-mesh, these sums have 0.60 states per eV and atom at the Fermi level.", "The resistivity times λ is 23.2 × 10⁻¹⁶ Ω m² along c, 23.4 along a and 39.7 along b, with a harmonic mean of 27.0."]}, "run_times": {"this_property": ["r²SCAN single point with band energies, 16 runs (48 atoms, 72 k-points): from 50 s (bands at 26 k-points) to 15 min (bands at 453 k-points) on 16 vCPUs, summing to 1.9 h.", "BoltzTraP2, band interpolation and Boltzmann transport, 6 runs (48 atoms): from 2 s (17 bands, 128 irreducible k-points) to 35 s (17 bands, 2,268 irreducible k-points) on 4 vCPUs (AMD EPYC), summing to 53 s.", "Together these used 30 vCPU-hours."]}}